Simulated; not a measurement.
{"material": "amorphous Si₆₆Mg₃₄ oxynitride with 21% N", "family": "silicate glasses and oxynitrides", "design": {"base": "Si", "second": "Mg", "second_percent": 34, "third": null, "third_percent": 0, "fourth": null, "fourth_percent": 0, "nitrogen": 21}, "nominal_atomic_percent": {"Mg": 13.59, "N": 12.61, "O": 47.43, "Si": 26.38}, "method": "The learned potential PET-MAD-S 1.6 cooled 6 melts of about 96 atoms (starting temperature 3800 to 4200 K) at 84 to 93 K/ps, with its pressure corrected to DFT's, to 45% of their starting temperature, and then to 300 K in a few ps. r²SCAN+rVV10 then relaxed each glass's atoms and volume at 0 K. Springs kept the hot anions from pairing. So fast a quench leaves more disorder than a real glass has, and the composition may really crystallise or unmix. VASP then calculated the cells in r²SCAN+rVV10 at one k-point, without spin. A cell counts as relaxed if no force is over 0.15 eV/Å. A learned potential proposes how the ions follow a strain or a field, and directions in which it slides are pinned. That can leave one cell's modulus a fifth too high. The moduli are Voigt's averages, an upper bound. Neighbours are counted within 1.32 times the cation's usual distance to its three nearest anions, and their means are over the cations. The mean bond length averages each kind of bond's median. The formation energy is from the elements' crystals and molecules, whose runs had their own cutoff and k-meshes, with no correction. The electrons' responses are plain r²SCAN's. The spectrum is of independent electrons on a finer mesh, with the empty bands raised by HSE06's shift. Tauc's line is fitted where α is 30,000 to 200,000 per cm, and no gap is given where it ends well below the cells' lowest transitions. The index is at 633 nm, from ε∞ in a finite field, with that spectrum's dispersion.", "check_against_measurements": {"summary": "Against measurements on dense films and bulk glasses of oxides and oxynitrides, this method's mean error, and its root-mean-square error in a change, were: density 1% low and 5% (45 cases); Young's modulus 18% low and 21% (29 cases); index 1% high and 3% (34 cases); dielectric constant κ 3% low and 37% (76 cases); Tauc gap 13% low and 23% (31 cases, and 1 with no value). Over amorphous materials of all sorts, they were 1% high and 2% for 50 bond lengths, and 1% high and 13% for 53 coordination numbers. No formation energy or thermal conductivity was compared.", "properties": {"density": {"bar": "met", "least_change_taken_as_resolved": "12%"}, "Young's modulus": {"bar": "missed, with an error in a change of 21% (23% among films), against a bar of 11% and 64% for predicting no change", "least_change_taken_as_resolved": "26%"}, "refractive index": {"bar": "missed, with an error in a change of 4.1% among films, against a bar of 3.5% and 19% for predicting no change", "least_change_taken_as_resolved": "7%"}, "dielectric constant κ": {"bar": "missed, with an error in a change of 37% (45% among films), against a bar of 15% and 90% for predicting no change", "least_change_taken_as_resolved": "57%"}, "Tauc gap": {"bar": "missed, with an error in a change of 23%, against a bar of 9% and 39% for predicting no change", "least_change_taken_as_resolved": "26%"}, "mean bond length": {"bar": "missed, with an error in a change of 2.7% among films, against a bar of 2% and 22% for predicting no change", "least_change_taken_as_resolved": "4%"}, "mean coordination number": {"bar": "missed, with an error in a change of 13% (15% among films), against a bar of 10% and 69% for predicting no change", "least_change_taken_as_resolved": "17%"}}}, "density_g_per_cm3": {"mean": 2.781, "standard_error": 0.018, "cells": 6}, "youngs_modulus_gpa": {"mean": 112.551, "standard_error": 4.808, "cells": 6}, "refractive_index": {"mean": 1.667, "standard_error": 0.006, "cells": 4}, "static_dielectric_constant": {"mean": 7.152, "standard_error": 0.134, "cells": 4}, "tauc_gap_ev": {"mean": 5.644, "standard_error": 0.159, "cells": 4}, "mean_coordination": {"mean": 4.245, "standard_error": 0.022, "cells": 6}, "mean_bond_length_angstrom": {"mean": 1.807, "standard_error": 0.001, "cells": 6}, "formation_energy_ev_per_atom": {"mean": -2.542, "standard_error": 0.006, "cells": 6}, "reuss_lower_bound_on_youngs_modulus_gpa": 102.838, "neighbours": {"Mg": {"N": {"number": 0.885, "median_distance_angstrom": 2.159}, "O": {"number": 3.756, "median_distance_angstrom": 2.03}}, "N": {"Mg": {"number": 0.958, "median_distance_angstrom": 2.159}, "Si": {"number": 2.389, "median_distance_angstrom": 1.711}}, "O": {"Mg": {"number": 1.077, "median_distance_angstrom": 2.03}, "Si": {"number": 1.61, "median_distance_angstrom": 1.64}}, "Si": {"N": {"number": 1.139, "median_distance_angstrom": 1.711}, "O": {"number": 2.901, "median_distance_angstrom": 1.64}}}, "spectrum": {"note": "Near and below the gap it includes the defect states that so fast a quench leaves.", "photon_energy_ev": [4.6, 5.1, 5.6, 6.1, 6.6, 7.1, 7.6, 8.1, 8.6], "epsilon_2": [0.0, 0.007, 0.033, 0.098, 0.22, 0.389, 0.674, 1.019, 1.39]}, "notes_on_the_results": {"remarks": ["HSE06's highest filled and lowest empty levels at Γ, which may be a defect's, lie 5.19, 4.50, 5.22, 5.12 eV apart in the cells. It puts the six levels on each side of the gap 1.00 eV further apart, on average, than r²SCAN does.", "Tauc's line is fitted to the cells' mean r²SCAN spectrum of independent electrons, raised by that much, where α is 30,000 to 200,000 cm⁻¹. α first reaches 10,000 cm⁻¹ at 5.85 eV and 100,000 cm⁻¹ at 7.40 eV.", "The cells' own indices are 1.680, 1.672, 1.661, 1.656, and those cells' mean density is 2.781 g/cm³."]}, "run_times": ["melt and quench on the learned potential PET-MAD-S 1.6 (with VASP's single points, to correct its pressure), 6 runs (95 to 98 atoms): 4,738 to 7,248 s each on 4 vCPUs (AMD EPYC).", "r²SCAN+rVV10 relaxation in VASP, 6 runs (95 to 98 atoms): 238 to 445 s each on 16 vCPUs (AMD EPYC).", "r²SCAN response to a field in VASP, 4 runs (95 to 98 atoms): 429 to 1,018 s each on 16 vCPUs (AMD EPYC, Intel Xeon).", "r²SCAN+rVV10 force constants in VASP, 4 runs (95 to 98 atoms): 399 to 556 s each on 16 vCPUs (AMD EPYC, Intel Xeon).", "r²SCAN+rVV10 elastic constants in VASP, 6 runs (95 to 98 atoms): 574 to 1,070 s each on 16 vCPUs (AMD EPYC, Intel Xeon).", "HSE06 levels in VASP, 4 runs (95 to 98 atoms): 98 to 188 s each on 16 vCPUs (AMD EPYC).", "r²SCAN optical spectrum in VASP, 4 runs (95 to 98 atoms): 464 to 480 s each on 16 vCPUs (AMD EPYC)."]}